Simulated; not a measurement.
{"formula": "GaSnSbO6", "space_group": "P-31c", "property": "Seebeck coefficient against doping and temperature", "of": {"carriers": "electrons"}, "method": {"name": "Boltzmann equation at a constant relaxation time, on r²SCAN's bands with spin–orbit coupling", "program": "The DFT code and BoltzTraP2 26.3.1", "known_error": "In our only tests with gaps over 1 eV in r²SCAN, on three oxides and TiCoSb, whose gaps reach 2.2 eV, it fell short of all 14 measured coefficients, typically by a third. Our checks add no k-points between the lines that a note describes, so a value can occasionally be off by several times what they show, above all where many bands cross near an edge, as in a supercell."}, "notes": ["Each mass is that of one parabolic band with as many electrons and the same conductivity or Seebeck coefficient.", "The values without an axis are for grains of all orientations side by side.", "While one sign of carrier conducts, the coefficient depends on how the relaxation time changes with energy, and not on its length. The second set of values has scattering in proportion to the density of states, which in doped crystals missed measurements by more, nearly always falling short, and sometimes had the wrong sign.", "The highest power factor is sought among the dopings of 10¹⁷ to 10²¹ per cm³ that give the coefficient the carriers' own sign, and leave the Fermi level within 0.5 eV of the gap.", "Doping only moves the Fermi level in the static crystal's bands, which is crude at 10²¹ per cm³. Phonon drag and polarons are left out, and whether the crystal can be so doped or so heated isn't calculated.", "The remaining notes are on the crystal's structure and ground state.", "The gap of an oxide of Zn, Cd, In or tetravalent Sn in r²SCAN is often half the real one."], "caution": "Some of these results are doubtful; see the notes after them.", "structure": {"cell": {"a": 5.071, "c": 8.902}, "sites": [["Ga", "2c", "1/3", "2/3", 0.25], ["Sn", "2b", 0, 0, 0], ["Sb", "2d", "2/3", "1/3", 0.25], ["O", "12i", 0.0008, 0.3435, 0.1304]], "relaxed_in": "r²SCAN", "starting_structure": "a calculated one from the Alexandria database"}, "values": {"net_doping_per_cm3": [1e+18, 1e+19, 1e+20, 1e+21], "seebeck_coefficient_microvolt_per_K": {"300 K": [-299, -124, -32, null], "600 K": [-389, -200, -64, null], "900 K": [-443, -250, -93, null]}, "seebeck_coefficient_with_scattering_by_density_of_states_microvolt_per_K": {"300 K": [-254, -89, -17, null], "600 K": [-340, -155, -35, null], "900 K": [-391, -200, -54, null]}, "seebeck_coefficient_by_axis_microvolt_per_K": {"a": {"300 K": [-299, -125, -33, null], "600 K": [-389, -200, -64, null], "900 K": [-443, -250, -93, null]}, "c": {"300 K": [-298, -124, -32, null], "600 K": [-388, -199, -63, null], "900 K": [-442, -249, -92, null]}}, "conductivity_over_relaxation_time_1e18_per_ohm_m_s": {"300 K": [0.13, 1.2, 11, null], "600 K": [0.12, 1.2, 11, null], "900 K": [0.12, 1.2, 10, null]}, "conductivity_over_relaxation_time_by_axis_1e18_per_ohm_m_s": {"a": {"300 K": [0.13, 1.2, 11, null], "600 K": [0.12, 1.2, 11, null], "900 K": [0.12, 1.2, 11, null]}, "c": {"300 K": [0.12, 1.2, 10, null], "600 K": [0.12, 1.2, 10, null], "900 K": [0.11, 1.1, 10, null]}}, "fermi_level_above_the_conduction_band_bottom_eV": {"300 K": [-0.02, 0.07, 0.33, null], "600 K": [-0.1, 0.04, 0.32, null], "900 K": [-0.2, -0.01, 0.31, null]}, "conductivity_mass_in_electron_masses": {"300 K": [0.22, 0.23, 0.26, null], "600 K": [0.23, 0.24, 0.27, null], "900 K": [0.24, 0.24, 0.27, null]}, "seebeck_mass_in_electron_masses": {"300 K": [0.22, 0.22, 0.23, null], "600 K": [0.22, 0.22, 0.23, null], "900 K": [0.22, 0.23, 0.24, null]}, "highest_power_factor_over_relaxation_time_1e10_W_per_m_K2_s": {"300 K": 1.9, "600 K": 5.3, "900 K": 9.6}, "doping_at_that_power_factor_per_cm3": {"300 K": 9e+18, "600 K": 3e+19, "900 K": 5e+19}, "seebeck_coefficient_at_that_power_factor_microvolt_per_K": {"300 K": -132, "600 K": -132, "900 K": -134}, "gap_of_these_bands_eV": 1.95}, "ground_state": {"method": "r²SCAN", "program": "dft", "energy_above_hull_meV_per_atom": 50, "magnetic_order": "none"}, "notes_on_the_results": {"notes": ["The bands have a gap of 1.95 eV, against a gap of 1.95 eV without spin–orbit coupling.", "Within 0.3 eV of their bottom, the conduction bands have minima at Γ (one valley).", "The sums count the calculated bands' states within 1.2 eV of the band edges, with BoltzTraP2's limit on the Fermi function's argument (fd._FD_XMAX) set to 60. For the second set, our script finds the mean squared velocity at each energy in bins of 0.005 meV, on up to eight randomly shifted k-meshes.", "BoltzTraP2 interpolated the bands from 823 k-points that symmetry leaves distinct, and misses further points near the edges by about 2 meV. The crystal's lattice planes lie up to 8.9 Å apart, so each k-point near a band edge was put on a line of 20 across the zone, at right angles to those planes. As a check, the sums were repeated with lines of half as many, and with a Fourier series that is smoother from one line to the next, each time with other random shifts. That changes the given tables of Seebeck coefficients and conductivities by 2% or less, with a coefficient's size taken as at least 86 μV/K and at most 500.", "A null Seebeck coefficient at one doping is where the Fermi level would lie over 0.5 eV beyond the gap, which wasn't calculated."]}, "run_times": {"this_property": ["r²SCAN+SOC single point with band energies, 3 runs (18 atoms, 48 k-points): from 21 s (bands at 40 k-points) to 63 s (bands at 182 k-points) on 16 vCPUs (Intel Xeon), summing to 1.8 min.", "r²SCAN+SOC single point with band energies, 3 runs (18 atoms, 48 k-points): from 1.7 min (bands at 194 k-points) to 12 min (bands at 193 k-points) on 16 vCPUs (Intel Xeon), summing to 16 min.", "BoltzTraP2, band interpolation and Boltzmann transport, 3 runs (18 atoms, 14 bands): from 34 s (613 irreducible k-points) to 44 s (823 irreducible k-points) on 4 vCPUs (Intel Xeon), summing to 1.9 min.", "BoltzTraP2, band interpolation and search for valleys (18 atoms, 14 bands, 249 irreducible k-points): 4 s on 4 vCPUs (Intel Xeon).", "Together these used 4.8 vCPU-hours."]}}